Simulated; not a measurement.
{"formula": "Li2CmMo4PoO16", "space_group": "P-4", "property": "altermagnetism and spin splitting", "method": {"name": "r²SCAN", "program": "dft", "known_error": "Its classing of a given order agreed with a second analysis for all 137 antiferromagnets in our tests, so it is as sure as the calculated order and structure."}, "notes": ["The values leave out spin–orbit coupling.", "The remaining notes are on the crystal's structure and ground state.", "Nearly all the compounds of Cm and Po from which the hull is built are copies of like elements' compounds, so a missing competing phase is likelier than usual.", "The ground state's band edges weren't searched for again with spin–orbit coupling, so its gap with that may be too wide. The ground state's two gaps alone don't show whether spin–orbit coupling has inverted the bands.", "Without spin–orbit coupling, the gap in r²SCAN of a compound of Pb, Bi or Po can be far wider than the real one, as it is in PbTe and Bi₂Te₃.", "With spin–orbit coupling a gap in r²SCAN is usually too narrow, unless the bands are inverted, so it needn't be nearer the real one than the gap without.", "r²SCAN can choose the wrong magnetic order, or give one to a crystal that really has none."], "caution": "The crystal's structure or ground state is in some doubt; see the notes after the results.", "values": {"is_altermagnet": false, "largest_spin_moment_within_a_sphere_μB": 6.47}, "structure": {"cell": {"a": 5.164, "c": 11.251}, "sites": [["Li", "2g", 0, 0.5, 0.2805], ["Cm", "1a", 0, 0, 0], ["Mo", "1b", 0, 0, 0.5], ["Mo", "1c", 0.5, 0.5, 0], ["Mo", "2g", 0, 0.5, 0.7432], ["Po", "1d", 0.5, 0.5, 0.5], ["O", "4h", 0.1508, 0.2636, 0.8319], ["O", "4h", 0.174, 0.7481, 0.417], ["O", "4h", 0.2474, 0.6657, 0.6587], ["O", "4h", 0.2533, 0.3453, 0.0838]], "relaxed_in": "r²SCAN", "starting_structure": "a guess, made by putting other elements into another crystal's structure, with its cell estimated from like compounds, by learned potentials and a fit to DFT's volumes"}, "ground_state": {"method": "r²SCAN", "program": "dft", "energy_above_hull_meV_per_atom": 41, "magnetic_order": "antiferromagnetic"}, "notes_on_the_results": {"notes": ["In the calculated order, spins are opposed in half of the Cm–Cm pairs at 5.16 Å and in half of the Mo1–Mo1 pairs at 5.16 Å. An element's sites are numbered as they come in the structure. The real crystal's pattern can be another.", "It isn't an altermagnet, since a translation takes one spin's atoms to the other's, which makes the two spins' bands the same at every k-point. None of the orders that were searched is one.", "The remaining notes are on the crystal's structure and ground state.", "The crystal's relaxation moved far from the starting structure."]}}